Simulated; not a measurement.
{"material": "amorphous Sc₀.₆Nb₀.₄O₁.₃₈N₀.₃₅ on GaN", "family": "amorphous insulators on GaN and silicon carbide", "design": {"channel": "GaN", "host": "Sc", "guest": "Nb", "share": 0.4, "nitrogen": 0.2}, "what": "one cell of amorphous Sc₀.₆Nb₀.₄O₁.₃₈N₀.₃₅", "formula": "Nb16Sc24N14O55", "method": "Quenched from the melt with the learned potential PET-MAD, which also gave the vibrations, and relaxed with its cell in r²SCAN (our DFT code). The gap with vibrations is from one snapshot, so its difference from the gap at rest is noisy. A gap is at Γ. It passes over one filled level for every 20 anions, and up to as many empty ones that are spread over fewer than ten atoms. The optical permittivity is from r²SCAN in VASP.", "check_against_measurements": {"summary": "Barriers for holes were compared with 18 photoemission values from three groups, mostly of simple oxides on GaN. A change of insulator within one group's values was 0.63 eV off, against 1.03 eV for predicting no change, but among the metal oxides alone it was hardly better than predicting no change. Barriers for electrons failed the same check (1.6 eV off, no better than no change), and oxynitrides, the interface's own dipole and the other properties are unchecked.", "properties": {"barrier for holes": {"bar": "missed, with an error in a change of 0.63 eV, where 0.5 was allowed and predicting no change gives 1.03", "least_change_taken_as_resolved": "0.65 eV"}}, "failed": {"barrier for electrons": "an error in a change of 1.63 eV, against a bar of 0.50 and 1.60 for predicting no change"}}, "known_limit": "Against 12 measured cases on GaN and SiC, ten of this method's conduction edges were within about 0.8 eV, as often high as low. MgO's was about 3 eV too low, and that of an oxide of Al and Ti 1.5 eV too high. So a change in the barrier for electrons between insulators was no better than predicting none.", "caveats": ["By our own rule, a cell is partly crystallised if its cations' strongest Bragg peak is over half a perfect crystal's. Glassy ones have 0.15 to 0.4 of it, and some lie between.", "The hybrid's gaps of these glasses can miss those of real films by about 2 eV either way. Silica's is 9.9 eV against a measured 8.9 (Afanas'ev and Stesmans, 2000), and MgO's barriers on GaN are 2.3 eV for holes and 0.1 for electrons, against a measured 1.2 and 2.8 (Supardan and colleagues, 2019)."], "quench_ps": 13.8, "partly_crystallised": false, "gap_ev": {"r2scan": 2.944, "hse06": 3.772, "dielectric_dependent_pbe0": 4.235, "dielectric_dependent_pbe0_with_vibrations": 4.105}, "cations": {"Nb": {"anions_around": 5.312, "median_bond_angstrom": 1.977}, "Sc": {"anions_around": 5.667, "median_bond_angstrom": 2.112}}, "largest_force_left_ev_angstrom": 0.046, "structure_from_learned_potential": {"lattice_angstrom": [[11.528, 0.0, 0.0], [0.0, 11.528, 0.0], [0.0, 0.0, 11.528]], "sites_fractional": [["Nb", 0.4528, 0.1937, 0.2465], ["N", 0.0285, 0.8731, 0.3989], ["N", 0.9568, 0.4445, 0.3156], ["Nb", 0.3784, 0.6614, 0.5673], ["O", 0.3423, 0.109, 0.1652], ["N", 0.6671, 0.5164, 0.7691], ["O", 0.3425, 0.2993, 0.3039], ["O", 0.2924, 0.1115, 0.9397], ["O", 0.0115, 0.1118, 0.012], ["O", 0.6368, 0.9567, 0.8688], ["Sc", 0.5943, 0.9463, 0.6756], ["O", 0.5329, 0.3514, 0.6182], ["O", 0.4715, 0.0496, 0.6502], ["N", 0.5906, 0.5873, 0.5663], ["O", 0.8961, 0.2134, 0.4046], ["Nb", 0.188, 0.7533, 0.7739], ["Sc", 0.0404, 0.3659, 0.7269], ["O", 0.1936, 0.4847, 0.291], ["Nb", 0.5734, 0.6565, 0.7392], ["Sc", 0.1943, 0.4664, 0.9334], ["O", 0.3273, 0.5444, 0.0241], ["Nb", 0.0148, 0.9357, 0.7168], ["Sc", 0.2598, 0.3728, 0.4356], ["Sc", 0.2823, 0.936, 0.94], ["Sc", 0.3155, 0.4291, 0.1659], ["O", 0.793, 0.9903, 0.3149], ["O", 0.675, 0.1904, 0.4812], ["O", 0.8043, 0.7226, 0.4572], ["Sc", 0.7272, 0.8051, 0.8829], ["Sc", 0.0402, 0.1245, 0.5117], ["O", 0.8784, 0.4862, 0.9025], ["O", 0.9594, 0.5115, 0.687], ["O", 0.114, 0.7178, 0.2186], ["Sc", 0.8093, 0.1822, 0.5984], ["Nb", 0.7658, 0.0723, 0.8659], ["O", 0.425, 0.3132, 0.8355], ["Sc", 0.8575, 0.7523, 0.0956], ["O", 0.3139, 0.765, 0.8806], ["N", 0.245, 0.7474, 0.6106], ["N", 0.0036, 0.7702, 0.7004], ["Sc", 0.4775, 0.189, 0.562], ["Nb", 0.7551, 0.4038, 0.859], ["O", 0.7043, 0.4385, 0.2432], ["O", 0.5324, 0.9864, 0.2257], ["Nb", 0.003, 0.2937, 0.2989], ["Sc", 0.1862, 0.8772, 0.4943], ["Sc", 0.7969, 0.5782, 0.3521], ["Sc", 0.6287, 0.746, 0.4887], ["O", 0.7071, 0.1006, 0.7134], ["Nb", 0.0609, 0.5627, 0.2202], ["N", 0.1089, 0.6205, 0.8539], ["O", 0.5665, 0.715, 0.8924], ["Sc", 0.8517, 0.8929, 0.4522], ["Sc", 0.3621, 0.4059, 0.687], ["Nb", 0.4823, 0.6615, 0.2808], ["O", 0.0832, 0.5093, 0.076], ["Sc", 0.6836, 0.2268, 0.0753], ["O", 0.3199, 0.5086, 0.5336], ["O", 0.12, 0.2642, 0.414], ["O", 0.6325, 0.1967, 0.249], ["O", 0.497, 0.784, 0.6398], ["O", 0.6427, 0.6748, 0.3183], ["N", 0.8135, 0.239, 0.9239], ["O", 0.8943, 0.0219, 0.57], ["O", 0.7093, 0.8273, 0.0596], ["N", 0.4791, 0.3195, 0.12], ["O", 0.7763, 0.3335, 0.7022], ["N", 0.8846, 0.9769, 0.8325], ["O", 0.8604, 0.2409, 0.1697], ["O", 0.7002, 0.7705, 0.7129], ["O", 0.2056, 0.4151, 0.7593], ["Sc", 0.7452, 0.2948, 0.3527], ["N", 0.1228, 0.9987, 0.6001], ["O", 0.7503, 0.061, 0.0532], ["Sc", 0.884, 0.0427, 0.1767], ["Sc", 0.5937, 0.9622, 0.0553], ["O", 0.2066, 0.9429, 0.0969], ["O", 0.7555, 0.4322, 0.4667], ["O", 0.4683, 0.1284, 0.3982], ["O", 0.2681, 0.3195, 0.0307], ["O", 0.5639, 0.615, 0.0971], ["O", 0.4336, 0.8969, 0.0252], ["O", 0.8944, 0.6332, 0.2158], ["O", 0.6597, 0.9227, 0.5016], ["O", 0.5449, 0.1415, 0.9966], ["O", 0.3251, 0.2794, 0.5671], ["O", 0.8711, 0.7138, 0.924], ["Nb", 0.6618, 0.4458, 0.6054], ["Sc", 0.3656, 0.9228, 0.1944], ["O", 0.9872, 0.2302, 0.6355], ["N", 0.456, 0.5018, 0.2643], ["O", 0.0568, 0.065, 0.2388], ["N", 0.4342, 0.7273, 0.4248], ["Nb", 0.0924, 0.8867, 0.2534], ["O", 0.2463, 0.9107, 0.3287], ["Nb", 0.4013, 0.2324, 0.9668], ["Nb", 0.9598, 0.2591, 0.0126], ["Sc", 0.424, 0.6965, 0.0063], ["Nb", 0.9599, 0.6337, 0.7953], ["N", 0.1441, 0.9068, 0.8228], ["O", 0.0801, 0.2804, 0.1486], ["O", 0.0521, 0.3355, 0.9036], ["O", 0.3863, 0.7458, 0.1768], ["Nb", 0.5775, 0.4626, 0.1457], ["O", 0.4166, 0.5844, 0.7278], ["O", 0.6609, 0.3948, 0.0001], ["Sc", 0.6323, 0.0406, 0.3691], ["Sc", 0.1706, 0.1217, 0.1068], ["O", 0.9518, 0.8845, 0.1461]]}, "structure_after_r2scan": {"lattice_angstrom": [[11.579, -0.053, 0.109], [-0.053, 11.518, 0.063], [0.109, 0.063, 11.499]], "sites_fractional": [["Nb", 0.4527, 0.1902, 0.2479], ["N", 0.0264, 0.8663, 0.3985], ["N", 0.9529, 0.4466, 0.3153], ["Nb", 0.3776, 0.665, 0.5701], ["O", 0.3396, 0.1088, 0.1687], ["N", 0.6673, 0.5153, 0.7698], ["O", 0.3446, 0.2964, 0.3059], ["O", 0.2936, 0.1118, 0.9421], ["O", 0.0098, 0.1132, 0.0153], ["O", 0.6411, 0.9526, 0.8715], ["Sc", 0.5979, 0.9448, 0.6769], ["O", 0.534, 0.3498, 0.6191], ["O", 0.4766, 0.0496, 0.6552], ["N", 0.5933, 0.5862, 0.5654], ["O", 0.8991, 0.215, 0.4048], ["Nb", 0.1861, 0.7551, 0.7777], ["Sc", 0.0403, 0.3686, 0.7295], ["O", 0.1889, 0.4795, 0.2871], ["Nb", 0.5748, 0.6524, 0.7339], ["Sc", 0.1927, 0.4645, 0.933], ["O", 0.3251, 0.5415, 0.0256], ["Nb", 0.0212, 0.9398, 0.7161], ["Sc", 0.2647, 0.3758, 0.4365], ["Sc", 0.2845, 0.9365, 0.9399], ["Sc", 0.3147, 0.4258, 0.1651], ["O", 0.7941, 0.9937, 0.3155], ["O", 0.676, 0.1896, 0.4794], ["O", 0.801, 0.7239, 0.4532], ["Sc", 0.7169, 0.7956, 0.8871], ["Sc", 0.0426, 0.131, 0.5142], ["O", 0.8801, 0.4857, 0.8949], ["O", 0.9613, 0.5142, 0.6818], ["O", 0.1138, 0.7182, 0.2159], ["Sc", 0.8103, 0.1817, 0.5962], ["Nb", 0.7693, 0.0716, 0.8663], ["O", 0.4268, 0.3161, 0.8383], ["Sc", 0.8578, 0.7533, 0.0925], ["O", 0.3076, 0.7623, 0.8873], ["N", 0.2454, 0.7499, 0.6154], ["N", 0.0077, 0.7746, 0.6993], ["Sc", 0.4783, 0.1881, 0.5631], ["Nb", 0.7554, 0.4029, 0.8576], ["O", 0.7026, 0.4387, 0.2437], ["O", 0.5292, 0.9882, 0.2269], ["Nb", 0.0083, 0.2993, 0.3022], ["Sc", 0.1811, 0.8729, 0.4926], ["Sc", 0.7956, 0.5785, 0.3503], ["Sc", 0.6265, 0.7463, 0.4839], ["O", 0.7102, 0.0979, 0.7139], ["Nb", 0.0589, 0.5639, 0.2179], ["N", 0.1054, 0.6176, 0.8511], ["O", 0.5589, 0.7094, 0.8901], ["Sc", 0.8521, 0.8948, 0.4526], ["Sc", 0.3625, 0.4069, 0.6864], ["Nb", 0.4822, 0.66, 0.2791], ["O", 0.0781, 0.5109, 0.0733], ["Sc", 0.6839, 0.226, 0.0754], ["O", 0.3195, 0.5113, 0.5352], ["O", 0.1217, 0.271, 0.4186], ["O", 0.632, 0.1976, 0.2494], ["O", 0.4981, 0.7833, 0.6375], ["O", 0.6419, 0.6743, 0.3146], ["N", 0.8157, 0.2388, 0.9224], ["O", 0.8971, 0.0242, 0.5681], ["O", 0.707, 0.8243, 0.0627], ["N", 0.4777, 0.3197, 0.1188], ["O", 0.7739, 0.3321, 0.6995], ["N", 0.8924, 0.9861, 0.8298], ["O", 0.8587, 0.2432, 0.1701], ["O", 0.6989, 0.77, 0.7139], ["O", 0.206, 0.4143, 0.7598], ["Sc", 0.7495, 0.2947, 0.3489], ["N", 0.1254, 0.0015, 0.5942], ["O", 0.7506, 0.0597, 0.054], ["Sc", 0.8865, 0.0439, 0.1748], ["Sc", 0.5942, 0.9614, 0.0566], ["O", 0.2068, 0.9431, 0.097], ["O", 0.7558, 0.4309, 0.4654], ["O", 0.4685, 0.1263, 0.4003], ["O", 0.267, 0.3157, 0.0327], ["O", 0.5612, 0.613, 0.0976], ["O", 0.4338, 0.8975, 0.0244], ["O", 0.8939, 0.6346, 0.2125], ["O", 0.661, 0.923, 0.5023], ["O", 0.5454, 0.1406, 0.0003], ["O", 0.3278, 0.2806, 0.567], ["O", 0.8668, 0.7134, 0.9206], ["Nb", 0.6633, 0.4433, 0.6055], ["Sc", 0.3633, 0.9222, 0.1941], ["O", 0.9865, 0.2317, 0.6406], ["N", 0.4543, 0.4996, 0.2692], ["O", 0.0574, 0.0636, 0.2389], ["N", 0.4336, 0.7265, 0.4239], ["Nb", 0.0903, 0.8867, 0.2522], ["O", 0.2426, 0.9098, 0.3281], ["Nb", 0.403, 0.2325, 0.9692], ["Nb", 0.9576, 0.2603, 0.0149], ["Sc", 0.42, 0.6945, 0.0067], ["Nb", 0.9597, 0.6346, 0.7914], ["N", 0.15, 0.912, 0.8189], ["O", 0.0796, 0.2802, 0.1496], ["O", 0.0541, 0.3376, 0.9071], ["O", 0.385, 0.7447, 0.1779], ["Nb", 0.5758, 0.4611, 0.1487], ["O", 0.4152, 0.5839, 0.7281], ["O", 0.6653, 0.3948, 0.0024], ["Sc", 0.6332, 0.0413, 0.3696], ["Sc", 0.1713, 0.125, 0.1039], ["O", 0.9512, 0.8854, 0.1453]]}, "run_times": ["r²SCAN and HSE06 on the channel's crystal in our DFT code (4 atoms): 11 s on 16 vCPUs (Intel Xeon).", "melt, quench and vibrations of the glass with PET-MAD, 6 runs (109 atoms): 1,746 to 2,359 s each on 4 vCPUs (AMD EPYC).", "r²SCAN relaxation of the glass in our DFT code, 6 runs (109 atoms): 210 to 830 s each on 16 vCPUs (Intel Xeon).", "levels of the glass in our DFT code, once with HSE06 and twice with dielectric-dependent PBE0, 6 runs (109 atoms): 312 to 743 s each on 16 vCPUs (Intel Xeon).", "melt and quench of the insulator on the channel with PET-MAD, 10 runs (285 atoms): 1,357 to 1,945 s each on 16 vCPUs (AMD EPYC).", "r²SCAN relaxation of the stack in our DFT code, 10 runs (375 atoms): 608 to 1,075 s each on 16 vCPUs (Intel Xeon)."]}